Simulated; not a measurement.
{"formula": "Cs2CaBr4", "space_group": "I4/mmm", "property": "refractive index and optical absorption", "method": {"name": "r²SCAN+rVV10 by independent particles, moved to HSE06's gap, without excitons, local fields, phonons or spin–orbit coupling", "program": "dft", "known_error": "In our tests on 54 crystals with direct gaps over 1.2 eV, it missed the refractive index measured below the gap by 3% on average, while Abbe numbers were about a quarter too high, and absorption near the edge was often only half the measured."}, "notes": ["The onsets rest on HSE06's gap, which is too narrow in such halides, and leave out excitons, which lower a real edge and so take back part of that error. In our tests on five, that gap lay from 1.5 eV under the measured edge of absorption to 0.3 above it.", "The remaining notes are on the crystal's structure and ground state.", "The gap of a halide in r²SCAN+rVV10 is typically 25 to 35% too narrow, by our tests."], "caution": "Some of these results are doubtful; see the notes after them.", "values": {"refractive_index_at_long_wavelengths": 1.68, "electronic_permittivity": 2.83, "refractive_index_at_589_nm": 1.71, "birefringence_at_long_wavelengths": 0.007, "birefringence_at_589_nm": 0.007, "abbe_number": 36, "onset_of_direct_absorption_at_1_per_μm_eV": 5.75, "onset_above_band_gap_eV": 0.14, "onset_of_direct_absorption_at_10_per_μm_eV": 6.42, "direct_absorption_at_589_nm_per_μm": 0, "efficiency_of_an_ideal_solar_cell_0.5_μm_thick_by_direct_absorption_percent": 0.0}, "structure": {"cell": {"a": 5.612, "c": 17.906}, "sites": [["Cs", "4e", 0, 0, 0.3584], ["Ca", "2a", 0, 0, 0], ["Br", "4c", 0, 0.5, 0], ["Br", "4e", 0, 0, 0.1605]], "relaxed_in": "r²SCAN+rVV10", "starting_structure": "a calculated one from the Materials Project"}, "ground_state": {"method": "r²SCAN+rVV10", "program": "dft", "energy_above_hull_meV_per_atom": 8, "magnetic_order": "none"}, "notes_on_the_results": {"notes": ["Every transition is moved up by 0.62 eV, which makes the least direct gap 5.73 eV, as in HSE06. The band gap in HSE06 is 5.61 eV, and without phonons nothing is absorbed between the two.", "The transition across r²SCAN+rVV10's least direct gap, at Γ, is allowed: its Kane energy 2|p|²/m is 6.50 eV, as a mean over polarisations (6.5 across c and 6.6 along c). That is summed over the 3 transitions within about 0.03 eV of the lowest.", "Up to 13 eV, the mean ε₂, smoothed by 0.1 eV, has peaks of 4.0 at 6.9 eV, 3.9 at 8.2 eV and 3.9 at 9.3 eV.", "Spin–orbit coupling, which is left out, narrows the band gap by 0.07 eV, and may move the onsets by as much."]}, "run_times": {"this_property": ["HSE06 single point with band energies (7 atoms, 32 k-points, bands at 3 k-points): 6 s on 16 vCPUs (AMD EPYC).", "r²SCAN+rVV10 single point with independent-particle optics (7 atoms, 75 k-points, 81 bands, k·p interpolation between the k-points): 30 s on 4 vCPUs (Intel Xeon).", "r²SCAN+rVV10 single point with independent-particle optics (7 atoms, 75 k-points, 1 k-point for the optics, 31 empty bands): 20 s on 4 vCPUs (Intel Xeon).", "Together these used 4.9 vCPU-minutes."]}}